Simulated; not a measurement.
{"formula": "La2PuN4", "space_group": "Pbam", "property": "relaxed structure and formation energy", "method": {"name": "r²SCAN", "program": "dft", "known_error": "On compounds of Pa to Cm in our tests, with or without rVV10, it missed over 50 measured formation enthalpies by 0.07 to 0.08 eV per atom and 147 volumes by 2.2% on average."}, "notes": ["A learned potential took the relaxation's first steps, and DFT finished it. No distortion of lower symmetry was looked for, except any that an order of spins or orbitals brings, so the crystal may be unstable against one.", "The values with spin–orbit coupling rest on a further run, with no atom moved and the spins started along c. All the others leave it out. With Pa to Cm we haven't tested the coupling's effect on the formation energy against measurement, and it can differ much between functionals and between programs.", "The hull is built from a list of measured and predicted phases of these elements, in the same method. Most of those were relaxed by a learned potential and then loosely by DFT, which in a few left the potential's cell as it was.", "In our tests the cohesive energies of Th to Cm missed by up to 1 eV per atom.", "The density takes Pu's mass number as 244.", "A label such as N1 counts that element's sites, in the structure's order.", "Our list of phases has no other structure of this formula, so none was compared.", "A partly filled 5f shell has several states in r²SCAN, and a calculation can end in one that is up to 0.1 eV per atom above the lowest, with another gap and another ranking of the magnetic orders.", "The moments on plutonium are the spins alone, without the orbital moment, which opposes the spin and is usually as large or larger. The real moments on plutonium, and their order, may be quite different, or they may vanish.", "Plutonium has no stable isotope, so this crystal is radioactive.", "r²SCAN can choose the wrong magnetic order, or give one to a crystal that really has none."], "structure": {"cell": {"a": 6.137, "b": 10.038, "c": 3.64}, "sites": [["La", "4g", 0.0695, 0.3244, 0], ["Pu", "2b", 0, 0, 0.5], ["N", "4g", 0.2275, 0.0474, 0], ["N", "4h", 0.1289, 0.8205, 0.5]], "relaxed_in": "r²SCAN", "before_relaxation": {"source": "a calculated one from the Alexandria database", "space_group": "Pbam", "cell": {"a": 6.11, "b": 10.168, "c": 3.609}, "sites": [["La", "4g", 0.0654, 0.3241, 0], ["Pu", "2b", 0, 0, 0.5], ["N", "4g", 0.2236, 0.0452, 0], ["N", "4h", 0.1327, 0.8186, 0.5]]}}, "values": {"formation_energy_eV_per_atom": -1.424, "energy_above_hull_meV_per_atom": 0, "cohesive_energy_eV_per_atom": 5.75, "band_gap_eV": 0.71, "gap_is_direct": false, "least_direct_gap_eV": 0.76, "density_g_per_cm3": 8.56, "volume_Å3_per_atom": 16.02, "magnetic_order": "antiferromagnetic", "kind_of_order_is_decided_in_this_method": true, "net_moment_μB_per_formula_unit": 0.0, "formation_energy_with_spin_orbit_eV_per_atom": -1.483, "band_gap_with_spin_orbit_eV": 0.64, "dimensions_of_bonding": 3, "is_polar": false, "nearest_neighbours_Å": {"Pu–N": 1.97, "La–N": 2.46}, "neighbours": {"La": "7 N (6 at 2.46 to 2.63 and 1 at 2.94 Å), 5 La (2 at 3.41, 1 at 3.63 and 2 at 3.64 Å) and 4 Pu (2 at 3.66 and 2 at 3.76 Å)", "Pu": "6 N (2 at 1.97 and 4 at 2.34 Å, the nearest two 180° apart), 2 Pu at 3.64 Å and 8 La (4 at 3.66 and 4 at 3.76 Å) [PuN₆ octahedron, uneven bonds, angles 78 to 102°]", "N1": "2 Pu at 2.34 Å and 3 La (1 at 2.46, 1 at 2.56 and 1 at 2.94 Å)", "N2": "1 Pu at 1.97 Å and 4 La (2 at 2.60 and 2 at 2.63 Å)"}, "lowest_mixture_of_other_formulas": [{"formula": "LaPuN3", "space_group": "P2_1/c", "share_of_atoms": 0.714, "formation_energy_eV_per_atom": -1.322, "structure_is_by_analogy": true}, {"formula": "LaN", "space_group": "I4mm", "share_of_atoms": 0.286, "formation_energy_eV_per_atom": -1.531, "structure_is_from": "our own calculations"}], "energy_above_that_mixture_meV_per_atom": -42}, "notes_on_the_results": {"notes": ["Through its 7 N, La shares faces with 2 La, edges with 3 La and 4 Pu, and corners with 6 La and 2 Pu. Through its 6 N, Pu shares edges with 8 La and 2 Pu, and corners with 4 La.", "The formation energy is relative to double hcp La, distorted δ-Pu (not its usual form, antiferromagnetic in r²SCAN, unlike the real metal) and N₂ molecules.", "The LaN in the mixture lies 12 meV per atom below a measured form, which is in space group Fm-3m (COD 1537959).", "The relaxed crystal is itself among the listed phases, one from Alexandria.", "Its gap is called direct or indirect in the zone of the magnetic cell, which is twice as large as the crystal's primitive cell and folds its bands. r²SCAN puts the filled 5f levels of plutonium too high and the empty ones too low, so the real gap may be much wider than r²SCAN's."]}, "run_times": {"relaxation_and_ground_state": ["The learned potential PET-OMat, first guess at the structure, which DFT may not use (14 atoms): 9 s on 4 vCPUs (Intel Xeon).", "r²SCAN single point, 11 runs: from 27 s (14 atoms, 60 k-points, light settings) to 6.2 min (28 atoms, 30 k-points, spin-polarised, light settings) on 4 vCPUs (Intel Xeon), summing to 22 min.", "r²SCAN single point, 14 runs (spin-polarised): from 20 s (14 atoms, 180 k-points) to 1.7 min (28 atoms, 30 k-points, light settings) on 16 vCPUs, summing to 11 min.", "r²SCAN relaxation, 3 runs (spin-polarised): from 48 s (14 atoms, 96 k-points, 8 steps) to 4.6 min (28 atoms, 48 k-points, 7 steps) on 16 vCPUs, summing to 6.5 min.", "r²SCAN single point with band energies, 4 runs (28 atoms, spin-polarised): from 44 s (32 k-points, bands at 17 k-points) to 2.0 min (80 k-points, bands at 89 k-points) on 16 vCPUs (AMD EPYC), summing to 5.6 min.", "r²SCAN+SOC single point with band energies (28 atoms, 32 k-points, bands at 17 k-points): 5.4 min on 16 vCPUs (AMD EPYC).", "Together these used 9.2 vCPU-hours."]}}